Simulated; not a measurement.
{"formula": "Hf6RuGa2", "space_group": "P-62m", "property": "Mössbauer parameters", "of": {"nucleus": "99Ru"}, "method": {"name": "r²SCAN", "program": "dft", "known_error": "In our tests its isomer shifts missed 11 measured ones by 0.06 mm/s on average, of a range of 1.9."}, "notes": ["The parameters are for atoms at rest. Velocities are for the γ ray of 89.4 keV. The coupling is eQVzz, for the excited level's tabulated quadrupole moment Q of +231 mb (Stone, IAEA, INDC(NDS)-0833, 2021).", "The isomer shift is against Ru metal, from the density at the nucleus by a straight line that is fitted to the measured shifts of 11 sites. Four of those are complex ions, which we calculated in salts of our own choice. We haven't compared this nucleus's calculated couplings with measured ones.", "Spin–orbit coupling is left out, which can move the gradients at and beside Hf. In our tests it moved some heavy elements' by next to nothing, and Bi's in Bi₂Se₃ by over half."], "values": {"sites": {"Ru": {"isomer_shift_mm_per_s": 0.19, "quadrupole_coupling_mm_per_s": 1.25, "Vzz_1e21_V_per_m2": 16.2, "asymmetry": 0, "Vzz_axis": "along c"}}}, "structure": {"cell": {"a": 7.832, "c": 3.315}, "sites": [["Hf", "3f", 0.3994, 0, 0], ["Hf", "3g", 0.7387, 0, 0.5], ["Ru", "1a", 0, 0, 0], ["Ga", "2d", "1/3", "2/3", 0.5]], "relaxed_in": "r²SCAN", "starting_structure": "a calculated one from the Alexandria database"}, "ground_state": {"method": "r²SCAN", "program": "dft", "energy_above_hull_meV_per_atom": 69, "magnetic_order": "none"}, "notes_on_the_results": {"notes": ["By Löwdin's projections, Ru's d orbitals hold 7.40 electrons, and dxy + dx²−y² − (dxz + dyz)/2 − dz² is +0.03, with z along the axis of Vzz. These counts move charge from anions to cations, so they compare only between sites with like neighbours, and to about 0.03 electron. A positive imbalance makes Vzz more positive, but uneven p orbitals, which aren't counted, often outweigh it."]}, "run_times": {"this_property": ["r²SCAN single point with electric field gradients (9 atoms, 3,025 k-points): 36 s on 16 vCPUs (AMD EPYC).", "r²SCAN single point with electric field gradients (9 atoms, 1,216 k-points): 3.1 min on 4 vCPUs (Intel Xeon).", "r²SCAN single point (9 atoms, 735 k-points): 96 s on 4 vCPUs (Intel Xeon).", "Together these used 28 vCPU-minutes."]}}